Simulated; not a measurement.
{"formula": "AgI", "space_group": "P6_3mc", "property": "spin–orbit splittings at the band edges", "method": {"name": "r²SCAN with spin–orbit coupling", "program": "dft", "known_error": "In our tests on 11 semiconductors with no atom heavier than tellurium, r²SCAN's split-off energies were typically 5% under the measured ones (in Carrier and Wei, arXiv:cond-mat/0403409), while its gaps are usually too narrow, and its spin splittings have had only one test against measurement (Sakano et al., arXiv:1205.3005)."}, "notes": ["The bands, and so the gap, were made self-consistent with spin–orbit coupling, with no atom moved.", "The remaining notes are on the crystal's structure and ground state.", "r²SCAN+rVV10 puts Cu's and Ag's filled d levels too high, so such a compound's gap is typically 1 to 2 eV too narrow, and can close.", "With spin–orbit coupling a gap in r²SCAN+rVV10 is usually too narrow, so it needn't be nearer the real one than the gap without."], "values": {"r²SCAN_gap_without_the_coupling_eV": 1.94, "r²SCAN_gap_with_the_coupling_eV": 1.66, "valence_top_at": "Γ", "conduction_bottom_at": "Γ", "valence_spin_splitting_meV": 0, "valence_spin_splitting_coefficient_α_eV_Å": "under 0.05", "conduction_spin_splitting_meV": 0, "conduction_spin_splitting_coefficient_α_eV_Å": "under 0.05"}, "measured": ["Measured on AgI (phase not stated): band gap 2.8 eV (298 K).", "Measured on AgI (phase not stated): band gap 2.8 eV (direct)."], "structure": {"cell": {"a": 4.443, "c": 14.875}, "sites": [["Ag", "2a", 0, 0, 0], ["Ag", "2b", "1/3", "2/3", 0.1027], ["I", "2a", 0, 0, 0.1923], ["I", "2b", "1/3", "2/3", 0.9102]], "relaxed_in": "r²SCAN+rVV10", "starting_structure": "a calculated one from the Materials Project"}, "ground_state": {"method": "r²SCAN+rVV10", "program": "dft", "energy_above_hull_meV_per_atom": 0, "magnetic_order": "none"}, "notes_on_the_results": {"notes": ["Without the coupling, neither edge is a threefold level that lies clear of the other bands, so no split-off energy is given.", "Spins at the valence edge: the band's two branches lie within 1 meV of each other. Near Γ they have no splitting that is linear in k, or one with a coefficient under 0.05 eV Å.", "Spins at the conduction edge: the band's two branches lie within 1 meV of each other. Near Γ they have no splitting that is linear in k, or one with a coefficient under 0.05 eV Å. The fit gives about 0.029, which is too small to be resolved here."]}, "run_times": {"this_property": ["r²SCAN single point, 2 runs (8 atoms): 10 s (50 k-points) and 13 s (243 k-points) on 4 vCPUs (AMD EPYC).", "r²SCAN single point with band energies, 2 runs (8 atoms, 50 k-points): 9 s (bands at 3 k-points) and 20 s (bands at 46 k-points) on 4 vCPUs (AMD EPYC).", "r²SCAN+SOC single point with band energies (8 atoms, 50 k-points, with a search for the band edges over many further k-points): 20 s on 16 vCPUs (AMD EPYC).", "Together these used 8.8 vCPU-minutes."]}}